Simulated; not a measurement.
{"formula": "SrIn2S4", "space_group": "Fddd", "property": "point defect", "of": {"defect": "In on S's site", "site": ["S", "32h", 0.0182, -0.0014, 0.6628]}, "method": {"name": "DD-RSH-CAM supercell at one k-point, with the atoms held where r²SCAN+rVV10 left them after a search in PBEsol, and corrected for its size", "program": "VASP 6.6.1, with our DFT code for the band gap and the permittivities, and pydefect 0.10.1 for the correction"}, "notes": ["Charges from +3 to −3 were calculated, in a supercell of 56 atoms whose images lie 12.3 Å apart. There, at one mean-value k-point, away from Γ, VASP relaxed 24 defect structures with PBEsol, and then, with r²SCAN+rVV10, the best at each charge that the defect held. A relaxation stops, often at its first step in the second functional, once it is predicted to gain under 4 meV more in the first or 8 meV in the second, and that gain is counted. One that runs out of steps may have up to 50 meV left. The size correction (after Kumagai and Oba) uses a static permittivity of 8.1 to 10.9 by axis. Of three sites it is on the one that is lowest at a charge of −3, by 0.17 and 0.51 eV in PBEsol. Its other charges were started only there, and on another site its levels may differ. Of the four sites that S has, only three were calculated.", "The remaining notes are on the crystal's structure and ground state.", "The gap in r²SCAN+rVV10 is typically 20 to 30% too narrow, by our tests."], "caution": "Some of these results are doubtful; see the notes after them.", "structure": {"origin_choice": 2, "cell": {"a": 13.066, "b": 20.901, "c": 21.098}, "sites": [["Sr", "8a", 0.125, 0.125, 0.125], ["Sr", "8b", 0.125, 0.125, 0.625], ["Sr", "16f", 0.125, 0.3717, 0.125], ["In", "32h", 0.0911, 0, 0.9464], ["In", "32h", 0.1242, 0.2507, 0.488], ["S", "32h", -0.0011, 0.0895, 0.9997], ["S", "32h", 0.006, 0.0016, 0.1565], ["S", "32h", 0.0014, 0.0888, 0.5], ["S", "32h", 0.0182, -0.0014, 0.6628]], "relaxed_in": "r²SCAN+rVV10", "starting_structure": "a measured one from the Crystallography Open Database"}, "values": {"host_band_gap_eV": 3.83, "stable_charges": [3, 1, 0, -1, -3], "further_charges_may_be_stable": true, "transition_levels": [{"charges": "+3/+1", "above_valence_band_eV": 1.66, "below_conduction_band_eV": 2.17}, {"charges": "+1/0", "above_valence_band_eV": 2.87, "below_conduction_band_eV": 0.95}, {"charges": "0/-1", "above_valence_band_eV": 3.0, "below_conduction_band_eV": 0.83}, {"charges": "-1/-3", "above_valence_band_eV": 3.67, "below_conduction_band_eV": 0.16}]}, "ground_state": {"method": "r²SCAN+rVV10", "program": "our DFT code", "energy_above_hull_meV_per_atom": 0, "magnetic_order": "none"}, "notes_on_the_results": {"notes": ["VASP then ran DD-RSH-CAM on seven of the defect's structures and on the perfect cell, with the atoms held. Those are the states that were stable in r²SCAN or might become so, and the hybrid hasn't tested any other charge. The valence-band top is the perfect cell's highest level, moved by r²SCAN's step from its k-point to the true top, and the gap of 3.8 eV is DD-RSH-CAM's by our DFT code. DD-RSH-CAM's share of exact exchange falls from 100% at short range to 19% at long range, which is the inverse of the crystal's electronic permittivity, and is half way between at 0.4 Å.", "As the Fermi level rises through the gap, the defect's charge seems to go from +3 to +1, then 0, then −1, then −3. (+3/+1) lies 1.66 eV above the valence-band top and 2.17 eV below the conduction-band bottom. It takes more than one electron at once, but there the charge +2 lies 0.09 eV higher, so near that a negative U isn't shown. (+1/0) lies 2.87 eV above the valence-band top and 0.95 eV below the conduction-band bottom. (0/−1) lies 3.00 eV above the valence-band top and 0.83 eV below the conduction-band bottom. (−1/−3) lies 3.67 eV above the valence-band top and 0.16 eV below the conduction-band bottom. It takes more than one electron at once (negative U), and there the charge −2 lies 0.11 eV higher.", "Counting from the valence-band top, the study from r²SCAN+rVV10's energies, in HSE06's gap of 3.2 eV, has (+3/+2) at 1.24 eV; (+2/+1) at 1.25 eV; (+1/0) at 2.35 eV; (0/−1) at 2.45 eV; (−1/−3) at 3.15 eV. That puts (+3/+2) 1.98 eV, (+2/+1) 1.97 eV, (+1/0) 0.87 eV, (0/−1) 0.77 eV and (−1/−3) 0.07 eV below HSE06's conduction-band bottom.", "At a charge of −3, it has 3 In at 2.68 to 2.93 Å, 1 S at 2.70 Å and 2 Sr at 3.25 to 3.71 Å, where S had 2 In at 2.42 to 2.51 Å and 2 Sr at 3.10 Å, and lies 0.7 Å off the site, and one S atom has moved 0.9 Å towards the defect's site. At a charge of −1, it has 3 In at 2.68 to 3.07 Å and 1 Sr at 3.12 Å, where S had 2 In at 2.42 to 2.51 Å and 2 Sr at 3.10 Å (of which 1 Sr is now 3.85 Å away), and lies 0.8 Å off the site. At a charge of 0, with one unpaired electron and 48% of the atoms' spin on one In, it has 3 In at 2.68 to 3.34 Å, 2 S at 2.80 to 3.24 Å and 2 Sr at 3.29 to 3.53 Å, where S had 2 In at 2.42 to 2.51 Å, 2 Sr at 3.10 Å and 1 S at 3.21 Å, and lies 0.4 Å off the site, and one S atom has moved 0.9 Å towards the defect's site. At a charge of +1, it has 4 In at 2.70 to 3.42 Å, 2 S at 2.76 Å and 2 Sr at 3.51 to 3.55 Å, where S had 2 In at 2.42 to 2.51 Å and 2 Sr at 3.10 Å, and lies 0.5 Å off the site, and 2 S atoms have moved 0.8 Å towards the defect's site. At a charge of +3, it has 3 S at 2.53 to 2.75 Å and 2 In at 2.79 to 3.07 Å, where S had 2 In at 2.42 to 2.51 Å and 2 Sr at 3.10 Å (of which 2 Sr are now 3.48 to 4.53 Å away), and lies 1.7 Å off the site, and one In atom has moved 1.4 Å away from the defect's site.", "That near the conduction-band bottom, and at so high a charge, (−1/−3) may not lie in the gap at all, given the error of the correction for the cell's size.", "No charge more positive than +3 was calculated, though it may reach one, so a level may be missing. Only the nearest neighbours are listed, so longer bonds may be left out.", "The study in r²SCAN has these doubts, which the hybrid hasn't tested. A separate search, for the crystal's doping limits, found this defect lower, with a formation energy at the valence-band top of −2.35 eV at a charge of +3, −1.33 eV at +2 and −0.09 eV at +1, though perhaps on another site. So a stable charge or a level may be missing or wrong here.", "The charge 0 is stable by only 0.06 eV, which is within this method's error, so it may not be stable at all."], "on_the_method": {"known_error": "This sort of defect wasn't checked systematically, but donors' levels deeper than 0.1 eV were 0.4 eV from measured ones on average, and anion vacancies' 0.2 eV."}}, "run_times": {"this_property": ["Our DFT code, r²SCAN DFPT permittivity and Born charges with their ground state (56 atoms, 16 k-points, further k-points of its own for the field's response): 1.8 min on 16 vCPUs (AMD EPYC).", "Our DFT code, RPA@r²SCAN dielectric matrix at one q-point with its ground state (56 atoms, 1 k-point, 6,009 empty bands, 100 eV screening cutoff): 19 min on 16 vCPUs (Intel Xeon).", "Our DFT code, DD-RSH-CAM single point (56 atoms, 4 k-points): 13 min on 32 vCPUs (AMD EPYC).", "Our DFT code, DD-RSH-CAM's screened stand-in single point with band energies (56 atoms, 4 k-points, bands at 2 k-points): 9.1 min on 32 vCPUs (AMD EPYC).", "Our DFT code, r²SCAN single point, 2 runs (56 atoms): 15 s (2×2×2 k-mesh) and 24 s (3×3×3 k-mesh) on 16 vCPUs (AMD EPYC).", "Our DFT code, r²SCAN single point with band energies, 2 runs (56 atoms, 2×2×2 k-mesh): 33 s (bands at 11 k-points) and 68 s (bands at 36 k-points) on 16 vCPUs (AMD EPYC).", "Our DFT code, HSE06 single point with band energies (56 atoms, 4 k-points, bands at 2 k-points): 4.2 min on 32 vCPUs (AMD EPYC).", "Our DFT code, r²SCAN single point with band energies (56 atoms, 3×3×3 k-mesh, bands at 4 k-points): 26 s on 16 vCPUs (AMD EPYC).", "Our DFT code, r²SCAN DFPT Γ-point phonons, permittivity and Born charges with their ground state (56 atoms, 16 k-points, further k-points of its own for the field's response): 10 min on 16 vCPUs (AMD EPYC).", "pydefect, finite-size charge corrections, 33 runs: 2 to 4 s each on 4 vCPUs, summing to 84 s.", "Its runs, timed or not, include those on the perfect crystal, and the semilocal search for the defect's structures."]}}